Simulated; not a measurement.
{"formula": "La11Co4Ga9", "space_group": "Cmmm", "property": "magnetic ground state among collinear orders", "method": {"name": "r²SCAN", "program": "dft", "known_error": "On metals of V to Ni other than oxides and halides in our tests, it told rightly whether a magnet has a net moment or is an antiferromagnet in 82 of 96, made strong magnets' net moments 14% too large on average, and gave moments to 13 of 22 that have no magnetic order. Its competing phases and elements may have used any of our builds. Put on one zero, their energies agreed within 0.13 meV per atom in nine of ten, but about one magnetic run in fifty ended in another state."}, "notes": ["r²SCAN puts the magnetic metals Cr, Fe and Co too low in energy beside many of their compounds, so one that has been made can seem unstable, most of all where that element is among its competing phases."], "structure": {"cell": {"a": 14.294, "b": 21.336, "c": 3.785}, "sites": [["La", "2a", 0, 0, 0], ["La", "4g", 0.3131, 0, 0], ["La", "4i", 0, 0.1678, 0], ["La", "4i", 0, 0.3773, 0], ["La", "8p", 0.2437, 0.1704, 0], ["Co", "8q", 0.1687, 0.3902, 0.5], ["Ga", "2c", 0.5, 0, 0.5], ["Ga", "8q", 0.0955, 0.2725, 0.5], ["Ga", "8q", 0.1563, 0.0658, 0.5]], "relaxed_in": "r²SCAN", "starting_structure": "a calculated one from the Alexandria database"}, "values": {"magnetic_order": "none", "kind_of_order_is_decided_in_this_method": true, "net_moment_μB_per_formula_unit": 0.0}, "ground_state": {"method": "r²SCAN", "program": "dft", "energy_above_hull_meV_per_atom": 92}, "notes_on_the_results": {"notes": ["No lower state came from starting with parallel or opposed spins. The first, coarse run had moments, which died in the relaxation."]}}